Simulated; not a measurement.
{"formula": "Ag3AsS4", "space_group": "Pmn2_1", "property": "point defect", "of": {"defect": "Cl on S's site", "site": ["S", "4b", 0.2294, 0.6592, 0.5839]}, "method": {"name": "HSE06 supercell at one k-point, with the atoms held where r²SCAN left them after a search in PBEsol, and corrected for its size", "program": "VASP 6.6.1, with our DFT code for the band gap and the permittivities, and pydefect 0.10.1 for the correction", "known_error": "Twenty donors' levels were 0.13 eV from measured ones on average, but the eight deeper than 0.1 eV were 0.3 off and the worst 1.2."}, "notes": ["Only the nearest neighbours are listed, so longer bonds may be left out.", "The remaining notes are on the crystal's structure and ground state.", "r²SCAN puts Cu's and Ag's filled d levels too high, so such a compound's gap is typically 0.6 to 1.1 eV too narrow, and can close."], "caution": "Some of these results are doubtful; see the notes after them.", "values": {"host_band_gap_eV": 1.56, "stable_charges": [1, -1], "further_charges_may_be_stable": true, "transition_levels": [{"charges": "+1/-1", "above_valence_band_eV": 0.94, "below_conduction_band_eV": 0.63}]}, "structure": {"cell": {"a": 7.817, "b": 6.987, "c": 6.615}, "sites": [["Ag", "2a", 0, 0.1495, 0], ["Ag", "4b", 0.2327, 0.3096, 0.46], ["As", "2a", 0, 0.8143, 0.4792], ["S", "2a", 0, 0.1029, 0.6101], ["S", "2a", 0, 0.8132, 0.1485], ["S", "4b", 0.2294, 0.6592, 0.5839]], "relaxed_in": "r²SCAN", "starting_structure": "a measured one from the Crystallography Open Database"}, "ground_state": {"method": "r²SCAN", "program": "our DFT code", "energy_above_hull_meV_per_atom": 0, "magnetic_order": "none"}, "notes_on_the_results": {"notes": ["Charges from +1 to −1 were calculated, in a supercell of 48 atoms whose images lie 9.6 Å apart. There, at one mean-value k-point, away from Γ, VASP relaxed eleven defect structures with PBEsol, and then, with r²SCAN, the best at each charge that the defect held. A relaxation stops, often at its first step in the second functional, once it is predicted to gain under 4 meV more in the first or 8 meV in the second, and that gain is counted. One that runs out of steps may have up to 50 meV left. The size correction (after Kumagai and Oba) uses a static permittivity of 9.7 to 10.3 by axis. Of three sites it is on the one that is lowest at a charge of +1, by 0.01 and 0.09 eV in PBEsol. Its other charges were started only there, and on another site its levels may differ.", "VASP then ran HSE06 on three of the defect's structures and on the perfect cell, with the atoms held. Those are the states that were stable in r²SCAN or might become so, and the hybrid hasn't tested any other charge. The valence-band top is the perfect cell's highest level, moved by r²SCAN's step from its k-point to the true top, and the gap of 1.6 eV is HSE06's by our DFT code.", "As the Fermi level rises through the gap, the defect's charge goes from +1 to −1. (+1/−1) lies 0.94 eV above the valence-band top and 0.63 eV below the conduction-band bottom. It takes more than one electron at once, but there the charge 0 lies 0.09 eV higher, so near that a negative U isn't shown.", "Counting from the valence-band top, the study from r²SCAN's energies, in the same gap, has (+1/0) at 0.81 eV; (0/−1) at 0.87 eV.", "At a charge of +1, it has 1 As at 2.25 Å, where S had 1 As at 2.21 Å and 3 Ag at 2.51 to 2.58 Å, and 2 Ag atoms have moved 0.7 to 0.8 Å away from the defect's site. At a charge of −1, it has 3 Ag at 2.58 to 2.79 Å, where S had 1 As at 2.21 Å and 3 Ag at 2.51 to 2.58 Å, and lies 1.1 Å off the site.", "Not every starting structure settled in the search for a distortion that traps an electron at a charge of +1, so a lower state at a charge of 0 may have been missed."]}, "run_times": {"this_property": ["Our DFT code, r²SCAN single point (16 atoms, 36 k-points): 10 s on 4 vCPUs (AMD EPYC).", "Our DFT code, HSE06 single point with band energies (16 atoms, 54 k-points, bands at 2 k-points): 3.8 min on 16 vCPUs (AMD EPYC).", "Our DFT code, r²SCAN single point with band energies (16 atoms, 54 k-points, bands at 4 k-points): 17 s on 4 vCPUs (AMD EPYC).", "Our DFT code, r²SCAN DFPT Γ-point phonons, permittivity and Born charges with their ground state (16 atoms, 72 k-points, 294-point k-mesh for the density and further k-points of its own for the field's response): 5.4 min on 16 vCPUs (AMD EPYC).", "pydefect, finite-size charge corrections, 15 runs: 2 to 3 s each on 4 vCPUs (AMD EPYC), summing to 35 s.", "Its runs, timed or not, include those on the perfect crystal, and the semilocal search for the defect's structures."]}}